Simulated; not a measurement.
{"formula": "Sc2GaVO6", "space_group": "R3", "property": "band gap and magnetic moments under pressure", "method": {"name": "r²SCAN+U (U = 1 eV on V), from cells of slightly less and more volume with the shape and atoms relaxed, at 0 K", "program": "dft", "known_error": "In our tests of r²SCAN on nine mostly stiff crystals without moments, the gap's dE/d ln V was on average 1.0 eV from the measured one and its dE/dP 7 meV per GPa, though a soft crystal's error per GPa can be many times that, and those tests say nothing of a magnet's slopes."}, "notes": ["The remaining notes are on the crystal's structure and ground state.", "In our tests on oxides, the gap in r²SCAN with a U missed measured ones by 0.5 eV on average, and was about as often too wide as too narrow.", "r²SCAN+U can choose the wrong magnetic order, or give one to a crystal that really has none."], "values": {"gap_slope_with_pressure_meV_per_GPa": null, "gap_slope_with_log_volume_eV": null, "least_direct_gap_slope_with_log_volume_eV": null, "log_moment_slope_with_log_volume": null, "hydrostatic_bulk_modulus_GPa": null}, "structure": {"cell": {"a": 5.184, "c": 13.832}, "sites": [["Sc", "3a", 0, 0, 0], ["Sc", "3a", 0, 0, 0.4965], ["Ga", "3a", 0, 0, 0.2111], ["V", "3a", 0, 0, 0.7082], ["O", "9b", 0.0447, 0.3528, 0.2752], ["O", "9b", 0.0463, 0.6887, 0.7763]], "relaxed_in": "r²SCAN+U (U = 1 eV on V)", "starting_structure": "a calculated one from the Alexandria database"}, "ground_state": {"method": "r²SCAN+U", "program": "dft", "energy_above_hull_meV_per_atom": 52, "band_gap_eV": 1.59, "magnetic_order": "antiferromagnetic"}, "notes_on_the_results": {"notes": ["Under pressure the cell has a strain that costs next to nothing, so no slope is given."]}, "run_times": {"this_property": ["r²SCAN+U relaxation in a fixed cell, 7 runs (20 atoms, 192 k-points, spin-polarised): from 58 s (4 steps) to 5.2 min (12 steps) on 16 vCPUs (AMD EPYC), summing to 24 min."]}}